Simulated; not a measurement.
{"defect": "In in place of Al", "place": "5.1 Å into the amorphous Al₂O₃ from interface 2, amorphous InGaZn₄O₇ over amorphous Al₂O₃", "stack": "amorphous Al₂O₃ on amorphous InGaZn₄O₇", "series": ["In on the Al site of amorphous Al₂O₃ in a stack of amorphous Al₂O₃ on amorphous InGaZn₄O₇, by its depth at interface 2, amorphous InGaZn₄O₇ over amorphous Al₂O₃"], "model": "The clean cell has 273 atoms and is 11.0 × 11.0 Å in the plane. It repeats 14 Å of amorphous InGaZn₄O₇ and 11 Å of amorphous Al₂O₃, with no vacuum. The periodic stack has 14 Å of amorphous InGaZn₄O₇ and 11 Å of amorphous Al₂O₃, with two abrupt interfaces and no hydrogen. Both glasses were melted and quenched together, with walls to keep their cations from mixing, on the learned potential NEP89, and then annealed on the learned potential PET-MAD, while a restraint kept the layers from polarising along the normal. This one was chosen from 10 that r²SCAN relaxed, by their energies, gaps, built-in fields and odd coordinations. r²SCAN aged it by keeping whichever of 490 local disturbances lowered it, and relaxed its atoms and its period at a fixed area. The disorder of so small a cell leaves a built-in field of about 0.6 V/nm in the amorphous Al₂O₃, in r²SCAN. It is one model of many possible local structures.", "method": "Plane-wave PAW DFT in our DFT code, with waves that fade out about a cutoff of 510 eV and end at 561, the one k-point (¼, ¼, ¼) and 0.01 eV of Gaussian smearing. The meta-GGA r²SCAN and the screened hybrid HSE06 each relaxed all the atoms, at a fixed lattice. The learned potential PET-MAD, which knows no charge, relaxed 40 starts near this site and proposed 10 forms. Rough neutral single points, and then the relaxed states' orbitals, suggested which charges could be stable with the Fermi level between about -0.1 and 4.1 eV on HSE06's scale below. No charge past ±4 was tried, nor past ±2 in a cell that differs from the clean one only by an O atom or an added H. r²SCAN relaxed the likeliest forms, and some that were built by rule, with the charge 0 or −1. In each charge that it held, it also relaxed any new form among the lowest two that another learned potential found from those forms and 32 or more distortions. That search had two rounds, whose starts and forms are counted together, repeats included. The second had more and other distortions, and handed up to twice as many forms to r²SCAN. HSE06 relaxed the lowest of them and further starts, with the charge 0 or −1. Each charge's lowest state was then solved again, in every functional, with a free spin and a search for lower electronic states. A charge counts only if it stays at the defect. Its periodic images are removed by this study's own solution of Komsa and Pasquarello's model, with a Gaussian charge and a fitted dipole between layers of calculated permittivity, lined up at the far atoms. As a check, HSE06 relaxed each state again in a cell of twice the area, without that search. A layer's band edges are calculated apart, in the same functional on a k-mesh, and lined up by the potential at its inner atoms. They are the bulk material's, and lack a thin layer's confinement, though a monolayer's are those of the lone sheet. A crystal's have r²SCAN's shift from spin–orbit coupling, which nothing else has, and a glass's lie in the tails of its bands. No energy has vibrations or temperature.", "known_errors": "Against 10 measured levels of dangling bonds at Si and SiC under SiO₂, HSE06 was 0.58 eV off on average (28% of the gap). That failed our check, as it did no better between like cases than predicting no change. On Si its +1/0 levels were on average 0.31 eV too low (28%), and its 0/−1 levels 0.13 eV too high (12%). On SiC those of a C adatom over a second-layer C, which may not be the measured centre, were 2.01 eV too high (62%). Against 46 measured levels of main-group defects in bulk crystals, placed in the middle of such stacks' channels, HSE06 gave a value for 43, and was 0.13 eV off on average (7% of the gap). That missed our marks, but beat predicting no change between like cases. Against 24 measured levels of transition metals placed likewise, HSE06 was 0.18 eV off on average (13% of the gap). That passed our check. Against 9 measured levels in insulators, which are less surely assigned, HSE06 gave a value for 7, and was 0.54 eV off on average (8% of the insulator's calculated gap), mostly too low. That missed our marks, but beat predicting no change between like cases. Against 36 measured valence offsets at insulators, HSE06 was 0.73 eV off on average (36% of their size), mostly too low. That missed our marks, but beat predicting no change between like cases. HSE06's isotropic hyperfine couplings were a median of 22% from 9 measured ones. That missed our marks, but beat predicting no change between like cases. A 4×4 k-mesh moved r²SCAN's formation energies of seven defects by up to 0.03 eV (about 1%) in a stack on Si that is 12 Å wide, and a Si vacancy's by 0.18 eV (about 5%) in one of 11 Å. The search for forms had one round unless the method says two, and it can miss a lower one, above all in a glass. After one round, a harder search put some charge over 0.1 eV lower in r²SCAN in 18 of 70 random defects, by 0.55 eV on average (19% of those formation energies) and up to 1.3. After two, a third round did so in 8 of 50 others, by 0.47 eV on average (23% of those formation energies) and up to 1.0. A state with fewer than two unpaired electrons had our DFT code's light search for lower electronic states, and its standard one lowered none of 180 such states. In 139 defects, VASP's r²SCAN levels on the same structures differed by 0.02 eV on average (0.8% of the first layer's HSE06 gap).", "notes": ["None of the other charges that were tried gave HSE06 a deep level in that range. This cell can't show a shallow level.", "The defect may have further levels in its own layer's wider gap, since a charge whose orbital lies in the bands of amorphous InGaZn₄O₇ can't be kept on it here.", "In HSE06 the valence band of amorphous Al₂O₃ reaches into the gap of amorphous InGaZn₄O₇, to 0.19 eV, so a level or a Fermi level under that lies in that band."], "conventions": "Edges, levels and orbitals count from each functional's own valence edge of amorphous InGaZn₄O₇, where that layer comes nearest to the defect. A formation energy has the Fermi level there, and exchanges atoms with tetragonal In and fcc Al. A solid element has its r²SCAN structure, a dense k-mesh, and no spin unless it's Cr, Mn, Fe, Co or Ni. A hybrid's energy for a metal is a doubtful zero, as the program often warned there of an unstable state, and its search lowered Co and Ni by 0.1 to 0.3 eV an atom. Atoms keep their numbers in the clean stack. The near atoms' places count from the defect's centre, with z across the layers. Each is at its periodic image nearest that, so a bond may cross the cell's edge. An IAO charge is an atom's charge in our DFT code's intrinsic atomic orbitals.", "the_site_in_the_clean_stack_in_HSE06": {"atoms": [{"atom": "Al182", "bonds_angstrom": ["O 1.812", "O 1.833", "O 1.875", "O 1.893", "O 1.950"], "iao_charge": 1.31}]}, "band_edges_eV": {"HSE06": {"amorphous InGaZn₄O₇": {"valence": 0.0, "conduction": 2.47}, "amorphous Al₂O₃": {"valence": 0.19, "conduction": 5.63}}, "HISS": {"amorphous InGaZn₄O₇": {"valence": 0.0, "conduction": 3.4}, "amorphous Al₂O₃": {"valence": 0.1, "conduction": 6.61}}, "TASK": {"amorphous InGaZn₄O₇": {"valence": 0.0, "conduction": 2.25}, "amorphous Al₂O₃": {"valence": 0.02, "conduction": 6.13}}, "r²SCAN": {"amorphous InGaZn₄O₇": {"valence": 0.0, "conduction": 1.32}, "amorphous Al₂O₃": {"valence": 0.13, "conduction": 4.5}}}, "lowest held charges as the Fermi level rises through the gap of amorphous InGaZn₄O₇": {"HSE06": ["0"], "HISS": ["0"], "TASK": ["0"], "r²SCAN": ["0"]}, "charge_states": [{"charge": "0", "formation_energy_eV": {"HSE06": 4.23, "HISS": 4.33, "r²SCAN": 4.03}, "in_HSE06": {"net_spin_moment_mu_B": 0, "atoms": [{"atom": "In274", "bonds_angstrom": {"O218": 2.035, "O268": 2.086, "O227": 2.097, "O134": 2.126, "O127": 2.175}, "iao_charge": 1.3}], "new_bonds_angstrom": {"O127–In274": 2.18, "O134–In274": 2.13, "O218–In274": 2.04, "O227–In274": 2.1, "O268–In274": 2.09}, "largest_move_of_a_host_atom_angstrom": {"within 5 Å": 0.28, "beyond": 0.08}, "included_correction_for_periodic_images_eV": 0.0, "near_atoms_angstrom": {"In274": [0.0, 0.0, 0.0], "O218": [-0.5, -1.95, -0.32], "O268": [1.46, 1.43, 0.42], "O227": [-1.6, 1.35, -0.11], "O134": [1.32, -0.1, -1.66], "O127": [-0.19, 0.03, 2.17], "Al155": [-2.2, -1.65, -0.33], "O133": [2.12, -1.76, 0.58], "Al145": [1.22, 1.27, 2.23], "Al160": [2.29, 1.27, -1.14], "O201": [-2.54, -0.87, 1.25], "Al172": [-1.45, 2.43, 1.32], "Al161": [0.89, -1.48, -2.62], "O270": [-2.6, -0.63, -1.7], "Al147": [0.9, -3.21, -0.09], "Al173": [-1.54, -0.81, 3.05], "O137": [-0.22, 1.41, -3.28]}}, "change of HSE06's formation energy in a cell of twice the area, eV": -0.02, "higher_forms_without_the_electronic_search": {"r²SCAN": [{"eV_higher": 0.46, "net_spin_moment_mu_B": 0, "new_bonds_angstrom": {"O127–Al187": 2.08, "O134–In274": 2.1, "O137–In274": 2.33, "O218–In274": 2.14, "O227–In274": 2.03, "O268–In274": 2.12}}]}}], "to_add_to_HSE06's_formation_energies_eV": {"with Al from amorphous Al₂O₃ that is in equilibrium with the element O": -7.49}, "charges_tried_and_not_held": {"HSE06": {"−1": "an electron lay in the stack's own empty states, wholly or in part"}, "r²SCAN": {"−1": "an electron lay in the stack's own empty states, wholly or in part"}}, "agreement_of_the_functionals": {"formation_energies_of_one_sign": "1 of 1"}, "run_times": ["r²SCAN relaxation in our DFT code, 5 runs (273 atoms): 41 to 489 s each on 16 vCPUs (AMD EPYC, Intel Xeon, Intel Xeon 6975P-C).", "search of the defect's forms with the learned potential PET-MAD, 2 runs (273 atoms): 183 to 240 s each on 16 vCPUs (AMD EPYC).", "r²SCAN single point with a search for lower states in our DFT code, 2 runs (273 atoms): 156 to 411 s each on 16 vCPUs (AMD EPYC, Intel Xeon Platinum 8375C).", "r²SCAN rough single points on the proposed forms in our DFT code, 2 runs (273 atoms): 41 to 116 s each on 16 vCPUs (AMD EPYC, Intel Xeon).", "relaxations with a learned potential, and not DFT, 2 runs (273 atoms): 9 s each on one shared H100.", "HSE06 relaxation in our DFT code, 2 runs (273 atoms): 400 to 411 s each on 16 vCPUs (AMD EPYC).", "HSE06 single point with a search for lower states in our DFT code, 2 runs (273 atoms): 607 to 634 s each on 32 vCPUs (AMD EPYC).", "HSE06 relaxation in our DFT code (273 atoms): 441 s on 32 vCPUs (AMD EPYC).", "HISS single point with a search for lower states in our DFT code, 2 runs (273 atoms): 625 to 627 s each on 32 vCPUs (AMD EPYC).", "TASK single point with a search for lower states in our DFT code, 2 runs (273 atoms): 135 to 544 s each on 16 vCPUs (AMD EPYC, Intel Xeon).", "HSE06 relaxation in our DFT code (546 atoms): 30 s on one H200.", "HSE06 relaxation in our DFT code (546 atoms): 45 s on one H100."]}